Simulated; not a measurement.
{"film": "amorphous Ga–Zn oxide (Ga:Zn = 2:1)", "defect": "an oxygen vacancy", "method": "Plane-wave PAW DFT in VASP 6.6.1, with the potentials In_d, Ga_d_GW, Zn, O and H, at 450 eV, in a periodic amorphous cell of about 72 metal atoms, made self-consistent at the one k-point (¼, ¼, ¼). Each run begins with a rough one in PBEsol, which in a charged cell gives a BRMIX warning, as it starts from neutral atoms. Every run is a single point at a structure that r²SCAN relaxed in our DFT code, in a cell that a learned potential had quenched. A defect's structure is a minimum from a search about one site. It needn't be the lowest there, nor its charge the stable one. The cell has one defect for about 100 O, and a uniform background cancels any charge. Its O are matched to the perfect film's by the least movement, which also names any vacant site, and a distance from the defect is from the nearest of that site and its H. r²SCAN and LAK are meta-GGAs, and HSE06 is a screened hybrid. A shift is a core electron's binding energy, as XPS sees it, less its element's mean in the perfect cell. An initial-state shift has no hole, and is that of the depth of r²SCAN's 1s level, for the metals too. A shift with the hole comes from the cost in total energy of taking an electron from one atom's O 1s, In 3d, Ga 2p or Zn 2p shell and out of the cell, while the valence electrons relax, without spin, and the atoms and the other core electrons are held. That cost less the 1s level's depth is set against its mean over eight O, or two atoms of that metal, drawn at random from the perfect cell, and the difference is added to the initial-state shift. A defect's cell is aligned with the perfect one on the levels of the half of the atoms that lie furthest from the defect. The atoms described are any hydroxyl's O, the nearest metal to any H on metal and, where electrons are trapped, the nearby metal or pair of metals whose spheres gain most s electrons in r²SCAN. Beside an H, those must also match the metals that hold the electrons in our DFT code. If that leaves no O or no metal, the most changed one is added, which is that within 4 Å whose 1s level the defect moves most, up or down. In, Ga and Zn count as bonded to O within 2.65, 2.35 and 2.5 Å, and to H within 2.45, 2.2 and 2.25, and H to O within 1.3.", "film's_making": "The film is modelled by 8 cubic, periodic and stoichiometric cells of 168 atoms, with no surface and no hydrogen of their own. A learned potential cooled each from a melt, at 10 K/ps from 1,900 to 700 K, at no pressure. r²SCAN relaxed the cells to zero pressure, though a cube keeps a shear stress of about 1 GPa, and aged them: it put a vacancy (neutral, and +2) or a proton at each O, or a hydride beside each metal atom, relaxed, undid that and relaxed again, and kept any form that was over 0.04 eV lower with no O–O or metal–metal bond. A wider search can still find lower ones. A sputtered or ALD film isn't made so, and its structure may differ.", "known_errors": "An initial-state shift can have the wrong sign beside a defect: in our first 450 or so defects, r²SCAN's hole added 0.4 to 1.0 eV at a hydroxyl, and took 0.3 to 1.0 eV from a metal with trapped electrons, 0.2 ± 0.1 from a hydride's metal and 0.1 ± 0.2 from an O beside a vacancy. Beside a charged defect that was alone, with no free carriers, the shifts would be roughly 0.2 eV higher for each positive charge and lower for each negative one, which can be 100% of them, and that isn't added. The few drawn atoms leave the zero of the shifts with a hole unsure by about 0.04 eV, or 8% of a shift of 0.5 eV. In five defects' cells, a cutoff of 600 eV or four k-points moved r²SCAN's shifts by at most 0.01 eV, or 2% of their mean size. Between gases, such shifts were within about 5% of those of PySCF with all electrons, though each metal had only two or three gases. No larger cell was tried, and no second code has repeated a film.", "lab_check": "Against hydroxyls' measured O 1s shifts in eight crystalline hydroxides and oxyhydroxides, r²SCAN's were 14% (0.16 eV) off on average, mostly too small, which passes our bar of 25%. LAK's and HSE06's were 12% off. In amorphous InGaZnO₄, ZnGa₂O₄ and ZnAl₂O₄, seven separations of O 1s from a metal's line, less the same in that metal's own oxide, were 92% (0.23 eV) off in r²SCAN, which misses that bar, though the sources themselves scatter by 0.1 to 0.3 eV. The shifts of metal–metal bonds in GaSe and InSe had the right sign and were 33% too small, but are too few for a test. No shift at a vacancy or a hydride was checked.", "series": "XPS shifts: oxygen vacancies in amorphous Ga–Zn oxide (Ga:Zn = 2:1)", "cell": {"name": "cell 4, site 104", "atoms_with_no_defect": "Ga48 Zn24 O96", "side_Å": 12.8, "film's_density_g/cm³": 5.08}, "charge": "+2", "metals_about_the_vacant_site_in_the_perfect_film": "Ga2Zn", "atoms_within_4_Å_of_the_defect_or_described_below,_by_their_numbers_in_this_cell,_xyz_in_Å": "the vacant site: 0.00 0.00 0.00; O 84: 0.90 1.59 0.30; Ga 43: 1.53 0.47 -1.07; O 105: 0.54 -0.84 -1.89; Ga 34: 0.69 0.79 1.94; Zn 70: -0.74 -2.37 -0.54; O 102: 1.71 -0.67 2.08; O 153: -1.07 0.50 2.53; O 163: -1.54 -2.16 1.27; O 116: 2.81 -0.81 -0.80; O 118: -1.97 -1.57 -2.05; O 130: 1.56 1.99 -2.13; Ga 3: 0.73 3.23 -0.69; Ga 47: 3.14 -1.16 0.99; O 98: 1.14 -3.27 -0.71; Ga 17: -1.74 -1.23 2.83; Ga 28: -2.53 0.15 -2.51; O 156: -3.04 1.36 -1.28; Ga 4: 1.96 -2.22 -2.01; O 108: -1.09 0.86 -3.40; Ga 2: 0.13 -0.52 -3.71; O 109: -0.75 3.36 -1.71; O 99: 0.83 2.26 3.12", "about_this_form": ["A wider search in r²SCAN has since found a lower form at this site and charge."], "atoms": [{"line": "O 1s of atom 84", "is": "the most changed O within 4 Å", "neighbours_(and_how_many_O_each_metal_has)": "Ga at 1.84 Å (4 O), Ga at 1.88 Å (4 O), Ga at 1.92 Å (5 O)", "from_the_defect_Å": 1.85, "in_the_perfect_film": "Ga at 1.82 Å (4 O), Ga at 1.89 Å (5 O), Ga at 2.00 Å (5 O)", "moved_from_there_Å": 1.0, "initial-state_shift_in_r²SCAN_eV": 1.13, "of_which_the_change_from_the_perfect_film_eV": 1.15, "shift_with_the_hole_eV": {"r²SCAN": 1.24, "LAK": 1.29, "HSE06": 1.31}}, {"line": "Ga 2p of atom 43", "is": "the most changed metal within 4 Å", "neighbours": "O at 1.83, 1.83, 1.85 and 1.88 Å; nearest metal Ga at 2.88 Å", "from_the_defect_Å": 1.93, "in_the_perfect_film": "O at 1.80, 1.82, 1.82 and 1.88 Å; nearest metal Ga at 2.99 Å", "moved_from_there_Å": 0.3, "initial-state_shift_in_r²SCAN_eV": 0.59, "of_which_the_change_from_the_perfect_film_eV": 0.7, "shift_with_the_hole_eV": {"r²SCAN": 0.6, "LAK": 0.62, "HSE06": 0.62}}], "other_atoms_within_4_Å": {"columns": "the atom (and its neighbours), its distance from the defect in Å, its initial-state shift in r²SCAN, and the change in that from the perfect film, in eV", "rows": ["O 105 (Ga3Zn, was Ga3) 2.14 0.26 0.08", "Ga 34 (4 O, was 5 O) 2.21 0.55 0.50", "Zn 70 (5 O, was 3 O) 2.54 0.39 0.05", "O 102 (Ga2Zn) 2.77 0.18 0.43", "O 153 (Ga3) 2.79 0.55 0.14", "O 163 (GaZn2) 2.94 -0.34 -0.10", "O 116 (Ga3, was Ga2Zn) 3.03 0.17 0.48", "O 118 (Ga2Zn) 3.24 -0.26 -0.48", "O 130 (Ga3Zn) 3.31 0.56 -0.15", "Ga 3 (5 O, was 4 O) 3.38 0.93 0.63", "Ga 47 (4 O) 3.49 -0.18 0.18", "O 98 (Ga2Zn, was Ga2) 3.54 0.10 0.75", "Ga 17 (4 O) 3.55 -0.08 -0.03", "Ga 28 (4 O) 3.57 -0.58 -0.23", "O 156 (Ga2Zn) 3.57 -0.25 0.00", "Ga 4 (5 O, was 4 O) 3.58 0.13 0.40", "O 108 (Ga2Zn) 3.68 -0.63 -0.43", "Ga 2 (5 O, was 4 O) 3.75 -0.36 -0.06", "O 109 (Ga2Zn) 3.85 0.05 0.03", "O 99 (Ga3, was Ga4) 3.94 0.80 0.57"]}, "initial-state_shifts_in_r²SCAN_of_the_cell's_95_O": {"mean_change_from_the_perfect_film_of_the_13_within_4_Å_eV": 0.19, "greatest_eV": {"here": 1.15, "at_the_same_sites_in_the_perfect_film": 1.01}, "number_over_+0.8_eV": {"here": 4, "at_the_same_sites_in_the_perfect_film": 1}}, "rough_addition_to_the_shifts_beside_the_defect_if_it_were_alone,_with_no_background_or_free_carriers,_as_a_point_charge_in_the_film's_calculated_static_permittivity_eV": 0.5, "mean_seconds_for_one_hole_on_16_vCPUs,_with_the_last_two_starting_from_r²SCAN's_orbitals": {"the start in PBEsol": 236, "r²SCAN": 278, "LAK": 324, "HSE06": 2640}, "run_times": ["r²SCAN ground state, with core levels and field gradients, in VASP, 2 runs (167 to 168 atoms): 471 to 762 s each on 16 vCPUs (AMD EPYC, Intel Xeon).", "single points with a core hole in r²SCAN, then LAK, then HSE06, in VASP, 2 runs (167 atoms): 3,372 to 3,587 s each on 16 vCPUs (AMD EPYC).", "LAK ground state, with core levels and field gradients, in VASP (167 atoms): 842 s on 16 vCPUs (AMD EPYC).", "HSE06 ground state, with core levels and field gradients, in VASP (167 atoms): 1,988 s on 16 vCPUs (Intel Xeon)."]}